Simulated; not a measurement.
{"formula": "MgIn2SnO6", "space_group": "R3", "property": "Pockels effect", "method": {"name": "r²SCAN perturbation theory for χ⁽²⁾, the Raman tensors, the Born charges and the vibrations at Γ, in a clamped cell at 0 K and at low optical frequency", "program": "The DFT code, with our own scripts for combining those by Veithen, Gonze and Ghosez's formula", "known_error": "In our tests on ten bulk crystals with gaps over 1.5 eV in r²SCAN, a main entry was typically 16% from the measured one and 0.6 to 1.3 times it, but three or four times off against films of AlN and GaN, and other entries were rougher."}, "notes": ["r is in Voigt's notation, with x along a and z along c. Symmetry gives the entries that aren't listed, and all change sign in the inverted crystal.", "Each largest value is over all polarisations of the light and directions of the field. The field's sense, which isn't given, is the one that makes r positive, and its parts' signs follow that.", "A field E changes the refractive index n by −n³rE/2.", "Where a cation has a lone pair, as Pb, Bi and Sn can, r²SCAN can greatly overstate the polar distortion, as it did in PbTiO₃ and Sn₂P₂S₆.", "The values leave out spin–orbit coupling.", "The remaining notes are on the crystal's structure and ground state.", "The gap in r²SCAN is typically 20 to 30% too narrow, by our tests."], "structure": {"cell": {"a": 5.382, "c": 14.298}, "sites": [["Mg", "3a", 0, 0, 0], ["In", "3a", 0, 0, 0.2148], ["In", "3a", 0, 0, 0.7151], ["Sn", "3a", 0, 0, 0.5041], ["O", "9b", 0.0169, 0.7134, 0.6021], ["O", "9b", 0.0214, 0.3772, 0.7702]], "relaxed_in": "r²SCAN", "starting_structure": "a calculated one from the Alexandria database"}, "values": {"largest_r_pm_per_V": 1.45, "largest_n3r_pm_per_V": 12.0, "largest_n3r_over_the_permittivity_along_the_field_pm_per_V": 0.98, "of_the_largest_r": {"light_polarised": "along a", "field": "at θ = 25° from z and φ = −27° from x", "electrons_part_pm_per_V": 0.1, "ions_part_pm_per_V": 1.36, "clamped_permittivity_along_the_field": 12.4, "vibrations_that_give_most": [{"frequency_cm-1": 291, "part_pm_per_V": 0.78, "kinetic_energy": "63% on O and 28% on Mg"}, {"frequency_cm-1": 199, "part_pm_per_V": 0.77, "kinetic_energy": "58% on In, 18% on Sn and 14% on O"}, {"frequency_cm-1": 471, "part_pm_per_V": -0.67, "kinetic_energy": "97% on O"}]}, "of_the_largest_n3r_over_the_permittivity": {"light_polarised": "along a", "field": "at θ = 37° from z and φ = −27° from x", "refractive_index": 2.02, "r_pm_per_V": 1.42, "electrons_part_pm_per_V": 0.16, "ions_part_pm_per_V": 1.27, "clamped_permittivity_along_the_field": 12.0, "vibrations_that_give_most": [{"frequency_cm-1": 291, "part_pm_per_V": 0.69, "kinetic_energy": "63% on O and 28% on Mg"}, {"frequency_cm-1": 199, "part_pm_per_V": 0.68, "kinetic_energy": "58% on In, 18% on Sn and 14% on O"}]}, "r_pm_per_V": {"r13": -1.31, "r33": -0.65, "r11": -0.56, "r22": -0.28, "r51": -0.03, "r41": -0.01}, "electrons_parts_pm_per_V": {"r13": 0.04, "r33": 0.5, "r11": -0.3, "r22": -0.11, "r51": 0.04, "r41": 0.0}, "ions_parts_pm_per_V": {"r13": -1.35, "r33": -1.14, "r11": -0.26, "r22": -0.17, "r51": -0.08, "r41": -0.01}, "refractive_indices_for_light_polarised": {"across c": 2.02, "along c": 1.971}}, "ground_state": {"method": "r²SCAN", "program": "dft", "energy_above_hull_meV_per_atom": 19, "magnetic_order": "none"}, "notes_on_the_results": {"notes": ["The electrons' response keeps r²SCAN's own gap, which is about 2.5 eV on its k-mesh, though a mesh can miss the band edges. The cell is clamped, as above its acoustic resonances, so the part that a piezoelectric strain adds is left out.", "The product n³r is largest for about the same light and field as r."]}, "run_times": {"this_property": ["r²SCAN DFPT Raman tensors and χ⁽²⁾ with their ground state (10 atoms, 5×5×5 k-mesh, further k-points of its own for the field's response): 53 s on 16 vCPUs (AMD EPYC).", "r²SCAN DFPT Γ-point phonons, permittivity and Born charges with their ground state (10 atoms, 5×5×5 k-mesh, further k-points of its own for the field's response): 22 s on 16 vCPUs (AMD EPYC).", "Together these used 20 vCPU-minutes."]}}